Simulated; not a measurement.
{"formula": "AuAsSe", "space_group": "Cm", "property": "electric field gradients and quadrupole couplings", "method": {"name": "r²SCAN+rVV10", "program": "dft", "known_error": "These runs use's own PAW data, which differ from the ground state's."}, "notes": ["The gradients are for atoms at rest. Vzz is the tensor's principal value of largest size. A coupling is the size of eQVzz/h, for the isotope's tabulated quadrupole moment Q (Stone, IAEA, INDC(NDS)-0833, 2021).", "Spin–orbit coupling is left out, which can move the gradients at and beside Au. In our tests it moved some heavy elements' by next to nothing, and Bi's in Bi₂Se₃ by over half.", "The remaining notes are on the crystal's structure and ground state.", "The crystal lies 43 meV per atom above another structure of this formula, one from our own calculations in space group Pbca."], "caution": "Some of these results are doubtful; see the notes after them.", "values": {"sites": {"Au": {"Vzz_1e21_V_per_m2": 31.7, "asymmetry": 0.08, "Vzz_axis": "at 88° to its shortest bond (to As)", "isotope": "197Au", "quadrupole_coupling_size_MHz": 420, "highest_NQR_line_MHz": 210}, "As": {"Vzz_1e21_V_per_m2": 16.0, "asymmetry": 0.21, "isotope": "75As", "quadrupole_coupling_size_MHz": 120, "highest_NQR_line_MHz": 60.7}, "Se": {"Vzz_1e21_V_per_m2": 18.2, "asymmetry": 0.33}}}, "structure": {"cell": {"a": 7.822, "b": 3.781, "c": 4.56, "beta": 93.5}, "sites": [["Au", "2a", 0, 0, 0], ["As", "2a", 0.3851, 0, 0.2935], ["Se", "2a", 0.6109, 0, 0.6789]], "relaxed_in": "r²SCAN+rVV10", "starting_structure": "a calculated one from the Alexandria database"}, "ground_state": {"method": "r²SCAN+rVV10", "program": "dft", "energy_above_hull_meV_per_atom": 43, "magnetic_order": "none"}, "notes_on_the_results": {"notes": ["By Löwdin's projections in the DFT code, Au's d orbitals hold 9.52 electrons, and dxy + dx²−y² − (dxz + dyz)/2 − dz² is −0.26, with z along the axis of Vzz. These counts move charge from anions to cations, so they compare only between sites with like neighbours, and to about 0.03 electron. A positive imbalance makes Vzz more positive, but uneven p orbitals, which aren't counted, often outweigh it.", "The gradient at Au is less sure than the known error says. Those of linear gold(I) were 11 to 38% too small, and those of square-planar gold(III) up to 1.9 mm/s off, most of all where the measured one is near zero.", "At As and Se, a coarser mesh of k-points may change the gradient by up to a quarter, or by 0.04 × 10²¹ V/m² where it is small."]}, "run_times": {"this_property": ["r²SCAN+rVV10 single point with electric field gradients (3 atoms, 15,600 k-points): 2.6 min on 16 vCPUs (Intel Xeon).", "r²SCAN+rVV10 single point with electric field gradients on a coarser k-mesh as a check (3 atoms, 6,480 k-points): 4.0 min on 4 vCPUs (Intel Xeon).", "r²SCAN+rVV10 single point (3 atoms, 3,240 k-points): 18 s on 16 vCPUs (AMD EPYC).", "Together these used 62 vCPU-minutes."]}}